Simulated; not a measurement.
{"formula": "KCu2TcBr8", "space_group": "P-1", "property": "relaxed structure and formation energy", "method": {"name": "r²SCAN+rVV10", "program": "dft"}, "notes": ["A learned potential took the relaxation's first steps, and DFT finished it. No distortion of lower symmetry was looked for, except any that an order of spins or orbitals brings, so the crystal may be unstable against one.", "The hull is built from a list of measured and predicted phases of these elements, in the same method. Most of those were relaxed by a learned potential and then loosely by DFT, which in a few left the potential's cell as it was.", "In our tests the cohesive energies of 22 transition metals missed by 0.4 eV per atom on average, and a compound carries its elements' errors in proportion.", "The density takes Tc's mass number as 98.", "A label such as Br1 counts that element's sites, in the structure's order.", "The formation energy is relative to bcc K, fcc Cu, hcp Tc and solid Br₂.", "Our list of phases has no other structure of this formula, so none was compared.", "r²SCAN binds monovalent Cu in halides too weakly against divalent Cu and the metal, by 0.3 to 0.5 eV for each Cu atom in our tests against measurement. So it makes the real CuCl, CuBr and CuI unstable, and halides with less Cu too stable.", "Technetium has no stable isotope, so this crystal is radioactive.", "Its gap is called direct or indirect in the zone of the magnetic cell, which is twice as large as the crystal's primitive cell and folds its bands.", "Without a U, the gap in r²SCAN+rVV10 of a compound with moments on an open d shell can be several times too narrow.", "r²SCAN+rVV10 can choose the wrong magnetic order, or give one to a crystal that really has none."], "structure": {"cell": {"a": 6.354, "b": 6.791, "c": 8.603, "alpha": 70.52, "beta": 81.05, "gamma": 82.77}, "sites": [["K", "1a", 0, 0, 0], ["Cu", "2i", 0.4788, 0.5182, 0.8124], ["Tc", "1g", 0, 0.5, 0.5], ["Br", "2i", 0.0876, 0.5073, 0.7778], ["Br", "2i", 0.1538, 0.8427, 0.361], ["Br", "2i", 0.358, 0.3014, 0.4581], ["Br", "2i", 0.4926, 0.7773, 0.9486]], "relaxed_in": "r²SCAN+rVV10", "before_relaxation": {"source": "a calculated one from the Alexandria database", "space_group": "P-1", "cell": {"a": 6.517, "b": 7.216, "c": 8.806, "alpha": 70.77, "beta": 82.24, "gamma": 84.7}, "sites": [["K", "1a", 0, 0, 0], ["Cu", "2i", 0.4764, 0.522, 0.8168], ["Tc", "1g", 0, 0.5, 0.5], ["Br", "2i", 0.1043, 0.4899, 0.7735], ["Br", "2i", 0.1522, 0.8276, 0.3698], ["Br", "2i", 0.344, 0.3218, 0.4441], ["Br", "2i", 0.4877, 0.7676, 0.9549]]}}, "values": {"formation_energy_eV_per_atom": -0.725, "energy_above_hull_meV_per_atom": 40, "cohesive_energy_eV_per_atom": 3.03, "band_gap_eV": 0.33, "gap_is_direct": false, "least_direct_gap_eV": 0.35, "density_g_per_cm3": 4.35, "volume_Å3_per_atom": 28.72, "magnetic_order": "antiferromagnetic", "kind_of_order_is_decided_in_this_method": true, "net_moment_μB_per_formula_unit": 0.0, "dimensions_of_bonding": 3, "is_polar": false, "nearest_neighbours_Å": {"Cu–Br": 2.36, "Tc–Br": 2.48, "K–Br": 3.2}, "neighbours": {"K": "8 Br (6 at 3.20 to 3.40 and 2 at 3.87 Å) [2 more Br at 4.32 Å]", "Cu": "4 Br at 2.36 to 2.56 Å [CuBr₄, with angles of 96 to 146°]", "Tc": "6 Br (2 at 2.48, 2 at 2.53 and 2 at 2.55 Å) [TcBr₆ octahedron]", "Br1": "1 Tc at 2.55 Å, 1 Cu at 2.56 Å (Tc–Br–Cu 119°) and 1 K at 3.40 Å", "Br2": "1 Tc at 2.48 Å and 1 K at 3.20 Å", "Br3": "1 Cu at 2.38 Å and 1 Tc at 2.53 Å (Cu–Br–Tc 107°)", "Br4": "2 Cu at 2.36 and 2.43 Å (84° apart) and 2 K at 3.33 and 3.87 Å"}, "shortest_distances_of_other_pairs_Å": {"Cu–Cu": 3.21, "Cu–Tc": 3.94}, "lowest_mixture_of_other_formulas": [{"formula": "K2TcBr6", "space_group": "P2_1/c", "share_of_atoms": 0.375, "formation_energy_eV_per_atom": -1.272, "structure_is_by_analogy": true}, {"formula": "Cu3Br4", "space_group": "P-43m", "share_of_atoms": 0.292, "formation_energy_eV_per_atom": -0.405, "structure_is_from": "OQMD"}, {"formula": "TcBr4", "space_group": "Pbca", "share_of_atoms": 0.208, "formation_energy_eV_per_atom": -0.566, "structure_is_from": "the Materials Project"}, {"formula": "CuBr2", "space_group": "C2/m", "share_of_atoms": 0.125, "formation_energy_eV_per_atom": -0.422, "structure_is_from": "the Materials Project"}], "energy_above_that_mixture_meV_per_atom": 40}, "notes_on_the_results": {"notes": ["Through its 4 Br, Cu shares an edge with 1 Cu, and corners with 2 Tc. Through its 6 Br, Tc shares corners with 4 Cu. That count leaves out K."], "on_the_method": {"known_error": "On compounds with a large volume per atom in our tests, it missed measured formation enthalpies by 0.06 eV per atom and volumes by 1.7% on average. Its competing phases and elements may have used any of our builds. Put on one zero, their energies agreed within 0.13 meV per atom in nine of ten, but about one magnetic run in fifty ended in another state."}}, "run_times": {"relaxation_and_ground_state": ["The learned potential PET-MAD, first guess at the structure, which DFT may not use (12 atoms): 7 s on 4 vCPUs (AMD EPYC).", "r²SCAN+rVV10 single point, 28 runs: from 6 s (12 atoms, 60 k-points, light settings) to 52 s (12 atoms, 288 k-points, spin-polarised) on 16 vCPUs (Intel Xeon), summing to 8.6 min.", "r²SCAN+rVV10 relaxation (12 atoms, 120 k-points, spin-polarised, 6 steps): 29 s on 16 vCPUs (Intel Xeon).", "r²SCAN+rVV10 single point with band energies, 3 runs (24 atoms, 144 k-points, spin-polarised): from 82 s (bands at 45 k-points) to 2.0 min (bands at 30 k-points) on 16 vCPUs (Intel Xeon), summing to 5.3 min.", "Together these used 3.8 vCPU-hours."]}}